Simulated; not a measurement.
{"formula": "SrNi2Al", "space_group": "P6_3/mmc", "property": "electric field gradients and quadrupole couplings", "method": {"name": "r²SCAN", "program": "our DFT code", "known_error": "In our tests on 74 crystals, 83 quadrupole couplings of various elements lay typically 10% from the measured ones, and within 25% four times in five, though small ones can be far off."}, "notes": ["The gradients are for atoms at rest. Vzz is the tensor's principal value of largest size. A coupling is the size of eQVzz/h, for the isotope's tabulated quadrupole moment Q (Stone, IAEA, INDC(NDS)-0833, 2021).", "The gradient at Ni is less sure than the known error says. In our repeats of gradients over 0.3 × 10²¹ V/m² that passed our other checks, our DFT code's and VASP's sizes differed by over a quarter at 17 of 48 sites of Ni and 12 of 44 of Ir, against 4% of all others."], "caution": "Some of these results are doubtful; see the notes after them.", "structure": {"cell": {"a": 4.151, "c": 10.576}, "sites": [["Sr", "2c", "1/3", "2/3", 0.25], ["Ni", "4f", "1/3", "2/3", 0.5288], ["Al", "2a", 0, 0, 0]], "relaxed_in": "r²SCAN", "starting_structure": "a calculated one from the Alexandria database"}, "values": {"sites": {"Sr": {"Vzz_1e21_V_per_m2": -10.4, "asymmetry": 0.0, "isotope": "87Sr", "quadrupole_coupling_size_MHz": 77.0, "highest_NQR_line_MHz": 12.8}, "Ni": {"Vzz_1e21_V_per_m2": 3.68, "asymmetry": 0.0, "isotope": "61Ni", "quadrupole_coupling_size_MHz": 14.4, "highest_NQR_line_MHz": 7.22}, "Al": {"Vzz_1e21_V_per_m2": 4.38, "asymmetry": 0.0, "Vzz_axis": "along c", "isotope": "27Al", "quadrupole_coupling_size_MHz": 15.5, "highest_NQR_line_MHz": 4.65}}}, "ground_state": {"method": "r²SCAN", "program": "our DFT code", "energy_above_hull_meV_per_atom": 66, "magnetic_order": "none"}, "notes_on_the_results": {"notes": ["By Löwdin's projections, Al's p orbital along the axis of Vzz holds 0.81 electrons, and the two across it 0.89 each on average. These counts move charge from anions to cations, so they compare only between sites with like neighbours, and to about 0.03 electron. In our tests an imbalance of under 0.2 electron followed the gradient poorly.", "At Sr and Ni, a coarser mesh of k-points may change the gradient by up to a quarter, or by 0.04 × 10²¹ V/m² where it is small."]}, "run_times": {"this_property": ["Our DFT code, r²SCAN single point with electric field gradients (8 atoms, 3,200 k-points): 11 s on 16 vCPUs (AMD EPYC).", "Our DFT code, r²SCAN single point with electric field gradients (8 atoms, 1,350 k-points): 21 s on 4 vCPUs (Intel Xeon).", "Our DFT code, r²SCAN single point (8 atoms, 720 k-points): 18 s on 4 vCPUs (Intel Xeon).", "Together these used 5.5 vCPU-minutes."]}}